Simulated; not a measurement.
{"material": "amorphous Ta₈₇Ba₁₃ oxide", "family": "optical oxide films and glasses", "design": {"base": "Ta", "second": "Ba", "second_percent": 13, "third": null, "third_percent": 0, "fourth": null, "fourth_percent": 0}, "nominal_atomic_percent": {"Ba": 3.93, "O": 69.74, "Ta": 26.32}, "method": "One cell of this glass, which learned potentials quenched from the melt and DFT then relaxed. One cell's values scatter about the glass's. Springs kept the hot anions from pairing. So fast a quench leaves more disorder than a real glass has, and the composition may really crystallise or unmix. VASP then calculated the cells in r²SCAN+rVV10 at one k-point, without spin. A cell counts as relaxed if no force is over 0.15 eV/Å. A learned potential proposes how the ions follow a strain or a field, and directions in which it slides are pinned. That can leave one cell's modulus a fifth too high. The moduli are Voigt's averages, an upper bound. Neighbours are counted within 1.32 times the cation's usual distance to its three nearest anions, and their means are over the cations. The mean bond length averages each kind of bond's median. The formation energy is from the elements' crystals and molecules, whose runs had their own cutoff and k-meshes, with no correction. The electrons' responses are plain r²SCAN's. The spectrum is of independent electrons on a finer mesh, with the empty bands raised by HSE06's shift. Tauc's line is fitted where α is 30,000 to 200,000 per cm, and no gap is given where it ends well below the cells' lowest transitions. The index is at 633 nm, from ε∞ in a finite field, with that spectrum's dispersion.", "check_against_measurements": {"summary": "Against measurements on dense films and bulk glasses of oxides and oxynitrides, this method's mean error, and its root-mean-square error in a change, were: density 1% low and 5% (45 cases); Young's modulus 18% low and 21% (29 cases); index 1% high and 3% (34 cases); dielectric constant κ 3% low and 37% (76 cases); Tauc gap 13% low and 23% (31 cases, and 1 with no value). Over amorphous materials of all sorts, they were 1% high and 2% for 50 bond lengths, and 1% high and 13% for 53 coordination numbers. No formation energy or thermal conductivity was compared.", "properties": {"density": {"bar": "met", "least_change_taken_as_resolved": "12%"}, "Young's modulus": {"bar": "missed, with an error in a change of 21% (23% among films), against a bar of 11% and 64% for predicting no change", "least_change_taken_as_resolved": "26%"}, "refractive index": {"bar": "missed, with an error in a change of 4.1% among films, against a bar of 3.5% and 19% for predicting no change", "least_change_taken_as_resolved": "7%"}, "dielectric constant κ": {"bar": "missed, with an error in a change of 37% (45% among films), against a bar of 15% and 90% for predicting no change", "least_change_taken_as_resolved": "57%"}, "Tauc gap": {"bar": "missed, with an error in a change of 23%, against a bar of 9% and 39% for predicting no change", "least_change_taken_as_resolved": "26%"}, "mean bond length": {"bar": "missed, with an error in a change of 2.7% among films, against a bar of 2% and 22% for predicting no change", "least_change_taken_as_resolved": "4%"}, "mean coordination number": {"bar": "missed, with an error in a change of 13% (15% among films), against a bar of 10% and 69% for predicting no change", "least_change_taken_as_resolved": "17%"}}}, "atoms_in_the_cell": {"Ba": 4, "O": 69, "Ta": 26}, "density_g_per_cm3": 7.436, "youngs_modulus_gpa": 95.897, "mean_coordination": 6.0, "mean_bond_length_angstrom": 2.113, "formation_energy_ev_per_atom": -3.081, "static_dielectric_constant": 17.541, "refractive_index": 2.07, "tauc_gap_ev": 4.584, "bulk_modulus_gpa": 69.504, "shear_modulus_gpa": 37.753, "electronic_dielectric_constant": 4.117, "hse06_gap_between_levels_at_gamma_ev": 4.472, "failures": [], "structure_from_the_learned_potential": {"cubic_cell_side_angstrom": 11.314, "positions_angstrom": {"Ba": [[9.635, 6.724, 0.73], [0.874, 6.615, 4.895], [4.584, 2.926, 1.955], [4.26, 5.647, 7.807]], "O": [[9.366, 9.102, 11.036], [5.484, 5.087, 3.435], [7.804, 4.743, 4.89], [4.31, 10.899, 3.414], [0.141, 1.842, 2.754], [8.864, 0.724, 3.081], [8.625, 9.048, 2.024], [6.677, 4.282, 8.562], [1.726, 0.479, 4.521], [5.805, 7.828, 8.466], [5.443, 7.019, 5.819], [3.19, 8.237, 1.059], [3.672, 9.391, 8.958], [2.114, 7.247, 7.923], [6.961, 2.77, 3.259], [7.604, 6.668, 2.785], [7.593, 6.263, 7.063], [9.708, 9.523, 4.774], [0.79, 2.67, 6.22], [2.788, 10.683, 1.307], [7.202, 0.272, 5.399], [2.907, 0.79, 10.17], [4.86, 2.376, 7.635], [10.305, 1.718, 8.706], [8.375, 0.282, 0.533], [9.335, 3.802, 7.331], [6.249, 10.114, 1.749], [5.42, 2.692, 10.594], [5.228, 0.279, 8.828], [3.278, 8.908, 5.914], [10.576, 0.15, 10.919], [7.218, 8.537, 4.947], [0.726, 7.706, 1.912], [2.916, 2.821, 3.886], [2.908, 6.319, 2.954], [11.04, 6.107, 7.137], [8.632, 5.179, 10.328], [1.316, 10.071, 9.091], [1.144, 2.956, 0.565], [9.495, 2.436, 5.158], [10.918, 7.79, 9.566], [4.63, 0.304, 5.874], [0.409, 8.989, 6.764], [6.611, 8.516, 10.82], [9.352, 4.514, 2.406], [2.221, 9.377, 3.645], [7.369, 10.617, 9.909], [4.8, 8.151, 3.206], [1.957, 6.335, 10.526], [0.449, 4.652, 9.425], [8.687, 8.649, 7.146], [4.624, 10.052, 11.059], [1.095, 9.499, 0.021], [11.129, 10.586, 2.207], [3.007, 3.471, 9.487], [7.817, 0.967, 8.024], [6.867, 4.397, 1.017], [9.898, 2.511, 0.959], [3.16, 4.859, 0.756], [0.527, 5.279, 1.109], [8.174, 2.393, 10.292], [10.349, 0.371, 6.377], [9.87, 10.441, 8.609], [2.348, 11.006, 6.844], [3.309, 5.647, 5.422], [6.901, 2.623, 6.163], [9.953, 7.037, 3.8], [0.495, 4.096, 3.696], [6.299, 9.955, 7.402]], "Ta": [[7.934, 1.694, 4.446], [4.295, 1.965, 9.356], [3.175, 10.674, 5.029], [10.055, 9.814, 6.577], [7.298, 4.019, 10.453], [2.262, 9.269, 7.51], [2.773, 10.309, 10.58], [11.087, 3.711, 1.974], [1.281, 2.331, 4.323], [7.483, 4.814, 2.974], [4.485, 9.597, 2.07], [0.543, 6.431, 8.678], [7.651, 9.766, 0.469], [10.0, 0.762, 1.56], [10.42, 2.198, 6.89], [6.083, 0.823, 6.98], [8.621, 8.233, 3.713], [4.473, 6.435, 4.243], [1.298, 9.52, 2.039], [2.25, 6.573, 1.216], [10.859, 9.716, 10.061], [7.679, 4.375, 6.817], [1.803, 4.264, 10.74], [5.729, 9.557, 9.322], [8.813, 0.765, 9.595], [6.871, 8.038, 6.76]]}}, "structure_relaxed_by_dft": {"cubic_cell_side_angstrom": 11.239, "positions_angstrom": {"Ba": [[9.558, 6.685, 0.721], [0.848, 6.574, 4.827], [4.575, 2.798, 1.968], [4.193, 5.549, 7.748]], "O": [[9.265, 9.032, 10.926], [5.419, 4.999, 3.401], [7.756, 4.726, 4.852], [4.261, 10.891, 3.356], [0.123, 1.824, 2.755], [8.796, 0.708, 3.073], [8.61, 9.012, 1.995], [6.582, 4.287, 8.484], [1.688, 0.472, 4.496], [5.741, 7.752, 8.396], [5.499, 6.843, 5.768], [3.166, 8.197, 1.016], [3.632, 9.286, 8.959], [2.087, 7.174, 7.836], [6.942, 2.759, 3.223], [7.486, 6.665, 2.741], [7.659, 6.252, 7.051], [9.629, 9.516, 4.704], [0.861, 2.714, 6.244], [2.734, 10.622, 1.325], [7.251, 0.253, 5.402], [2.848, 0.8, 10.102], [4.834, 2.358, 7.547], [10.28, 1.725, 8.719], [8.302, 0.31, 0.52], [9.279, 3.787, 7.333], [6.246, 10.076, 1.808], [5.364, 2.692, 10.508], [5.173, 0.262, 8.764], [3.345, 8.844, 5.903], [10.497, 0.139, 10.856], [7.112, 8.544, 4.913], [0.727, 7.605, 1.91], [2.927, 2.814, 3.924], [2.915, 6.237, 2.879], [10.944, 6.024, 7.06], [8.556, 5.172, 10.224], [1.306, 10.007, 9.028], [1.132, 2.872, 0.569], [9.502, 2.446, 5.145], [10.825, 7.718, 9.48], [4.643, 0.307, 5.796], [0.428, 8.931, 6.669], [6.51, 8.446, 10.78], [9.284, 4.507, 2.39], [2.22, 9.281, 3.665], [7.304, 10.546, 9.85], [4.752, 8.104, 3.185], [1.946, 6.264, 10.391], [0.387, 4.571, 9.361], [8.641, 8.623, 7.078], [4.609, 10.068, 11.039], [1.053, 9.415, 0.038], [11.053, 10.496, 2.23], [2.953, 3.439, 9.347], [7.789, 0.983, 7.987], [6.789, 4.397, 1.003], [9.809, 2.496, 0.947], [3.163, 4.783, 0.688], [0.537, 5.219, 1.047], [8.097, 2.407, 10.226], [10.356, 0.412, 6.356], [9.797, 10.389, 8.539], [2.364, 10.934, 6.812], [3.249, 5.646, 5.382], [6.867, 2.608, 6.107], [9.827, 6.984, 3.824], [0.501, 4.085, 3.672], [6.266, 9.89, 7.367]], "Ta": [[7.919, 1.716, 4.454], [4.245, 1.946, 9.265], [3.168, 10.614, 5.001], [10.006, 9.792, 6.501], [7.203, 4.024, 10.363], [2.252, 9.174, 7.459], [2.733, 10.246, 10.532], [11.007, 3.674, 1.955], [1.276, 2.338, 4.342], [7.41, 4.794, 2.938], [4.465, 9.562, 2.039], [0.52, 6.343, 8.608], [7.587, 9.713, 0.468], [9.944, 0.748, 1.576], [10.408, 2.228, 6.913], [6.078, 0.817, 6.936], [8.516, 8.202, 3.689], [4.452, 6.385, 4.201], [1.291, 9.425, 2.054], [2.246, 6.507, 1.159], [10.782, 9.629, 9.975], [7.643, 4.383, 6.773], [1.772, 4.182, 10.656], [5.675, 9.484, 9.273], [8.77, 0.773, 9.582], [6.841, 7.981, 6.726]]}}, "run_times": ["melt and quench on the learned potential PET-MAD-S 1.6 (with VASP's single points, to correct its pressure), 6 runs (99 atoms): 5,496 to 9,424 s each on 4 vCPUs (AMD EPYC, Intel Xeon).", "r²SCAN+rVV10 relaxation in VASP, 6 runs (99 atoms): 428 to 3,163 s each on 16 vCPUs (AMD EPYC, Intel Xeon).", "r²SCAN response to a field in VASP, 4 runs (99 atoms): 1,337 to 3,276 s each on 16 vCPUs (AMD EPYC, Intel Xeon).", "r²SCAN+rVV10 force constants in VASP, 4 runs (99 atoms): 752 to 1,174 s each on 16 vCPUs (AMD EPYC, Intel Xeon).", "r²SCAN+rVV10 elastic constants in VASP, 6 runs (99 atoms): 897 to 1,565 s each on 16 vCPUs (AMD EPYC, Intel Xeon).", "HSE06 levels in VASP, 4 runs (99 atoms): 279 to 482 s each on 16 vCPUs (AMD EPYC, Intel Xeon).", "r²SCAN optical spectrum in VASP, 4 runs (99 atoms): 706 to 1,098 s each on 16 vCPUs (AMD EPYC)."]}